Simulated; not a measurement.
{"formula": "Ag4TeSe", "space_group": "C2/c", "property": "band gap", "method": {"name": "HSE06, without phonons or spin–orbit coupling, but for the values that name the coupling", "program": "dft", "known_error": "In our tests HSE06 closed several narrow gaps, of up to 0.3 eV, and an optical one of 0.75 eV. A zero can also be false where the real crystal has a lower symmetry."}, "notes": ["The calculation keeps the crystal's symmetry, so it could miss a gap that needs orbitals or charges to order, or atoms to pair.", "The change that spin–orbit coupling makes to the gap is from HSE06 made self-consistent with it.", "A gap that the coupling opens usually lies between inverted bands.", "The remaining notes are on the crystal's structure and ground state.", "r²SCAN puts Cu's and Ag's filled d levels too high, so such a compound's gap is typically 0.6 to 1.1 eV too narrow, and can close."], "structure": {"cell": {"a": 16.04, "b": 4.993, "c": 7.491, "beta": 117.15}, "sites": [["Ag", "8f", 0.0731, 0.2039, 0.6721], ["Ag", "8f", 0.1896, 0.274, 0.2836], ["Te", "4e", 0, 0.2913, 0.25], ["Se", "4c", 0.25, 0.25, 0]], "relaxed_in": "r²SCAN", "starting_structure": "a calculated one from the Alexandria database"}, "values": {"band_gap_eV": 0.0, "band_gap_with_spin_orbit_eV": 0.07}, "ground_state": {"method": "r²SCAN", "program": "dft", "energy_above_hull_meV_per_atom": 49, "band_gap_eV": 0.0, "band_gap_with_spin_orbit_eV": 0.0, "magnetic_order": "none"}, "notes_on_the_results": {"notes": ["The bands touch, cross or nearly do, so any gap is under 0.05 eV.", "The band edges aren't followed once the gap has closed, so how far the bands overlap or have crossed is unknown.", "The remaining notes are on the crystal's structure and ground state.", "Another structure of this formula, one from Alexandria in space group Amm2, lies 19 meV per atom below the crystal."]}, "run_times": {"this_property": ["HSE06 single point with band energies (12 atoms, 72 k-points, bands at 7 k-points): 93 s on 16 vCPUs (Intel Xeon).", "HSE06 single point (12 atoms, 72 k-points): 2.1 min on 16 vCPUs (Intel Xeon).", "HSE06+SOC single point with band energies, 6 runs (12 atoms, 72 k-points): from 6.6 min to 13 min (both of those: bands at 15 k-points) on 32 vCPUs (Intel Xeon), summing to 49 min.", "Together these used 27 vCPU-hours."]}}